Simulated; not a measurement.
{"formula": "CsNdS2", "space_group": "P6_3/mmc", "property": "large polarons", "method": {"name": "r²SCAN+rVV10, by Fröhlich's model and Feynman's solution of it, from the band masses, the Born charges and the vibrations at Γ, with the response to a field in r²SCAN", "program": "our DFT code", "known_error": "In our tests on six simple semiconductors and halides, the electrons' coupling lay within 20% of the value that follows from measurements in five (listed by Devreese, arXiv:cond-mat/0004497) and was half of it in CuCl (whose measured phonon we took from memory), and holes, edges of d or f bands and compounds of Pb, Bi or Po weren't tested; none of those tests used our PAW files with 4f in the core."}, "notes": ["With 4f held in the core, the band edges are those of the other electrons, and the real crystal may have a 4f level between them.", "Masses are in electron masses, at the polar phonons' energy from each band edge, and α is the Fröhlich coupling. The model leaves out short-range forces, which can trap a carrier whatever its α.", "The remaining notes are on the crystal's structure and ground state.", "Nd is calculated as trivalent, with its 4f electrons held in the core, so their moment and levels are left out. Its PAW file is pslibrary's, regenerated with an added f projector that was set by agreement with VASP.", "The gap in r²SCAN+rVV10 is usually too narrow, but the 4f levels that are left out, above all Pr's and Tb's, can really lie inside a wide gap, and make the real one narrower still."], "structure": {"cell": {"a": 4.204, "c": 16.089}, "sites": [["Cs", "2c", "1/3", "2/3", 0.25], ["Nd", "2a", 0, 0, 0], ["S", "4f", "1/3", "2/3", 0.5946]], "relaxed_in": "r²SCAN+rVV10", "starting_structure": "a calculated one from the Materials Project"}, "values": {"electron_frohlich_coupling": 1.99, "electron_polaron_binding_meV": 67, "electron_polaron_mass_m_e": 0.8, "hole_frohlich_coupling": null, "hole_polaron_binding_meV": null, "hole_polaron_mass_m_e": null, "mean_longitudinal_polar_phonon_meV": 33}, "ground_state": {"method": "r²SCAN+rVV10", "program": "our DFT code", "energy_above_hull_meV_per_atom": 0, "magnetic_order_without_4f_moments": "none"}, "notes_on_the_results": {"notes": ["ε∞ is 4.68 and ε₀ is 12.1, and 1/ε∞ − 1/ε₀, as a mean over directions, is 0.130. The longitudinal polar modes that screen most lie between 27 and 35 meV.", "Electrons, at M: the conductivity mass is 0.53, and α uses ⟨√m⟩² = 0.56. Summed over the polar modes, α is 1.99, and with a mean phonon of 33 meV the length √(ħ/2mω) is 14.4 Å. The polaron is bound by 67.1 meV, and its mass is 0.80. By direction and band, the masses run from about 0.32 to 1.1 or more, so one mass stands for them only roughly.", "Holes, at Γ: by our interpolation, one of their bands is flat, or curves the other way, in some direction, so no mass is given, and the model isn't applied.", "Each band within 0.12 eV of an edge is calculated out to 0.4 Å⁻¹ from it, and interpolated smoothly between the calculated directions. The conductivity mass is from the carriers' mean squared speed in those bands, by Boltzmann's weights. Their kT is set to two fifths of the phonons' energy, so that a parabolic band's current would be carried at that energy.", "For the coupling and the range of masses, a band is taken as a parabola in each direction, which understates α and the polaron's mass where it flattens further out. Where it doesn't reach the phonons' energy, the parabola is fitted where it comes nearest to that, and is rough. In the coupling, a split-off band counts by its Boltzmann factor at 300 K, or is left out if it's over 0.04 eV away and flat in some direction. A polaron's mass is the conductivity mass times the factor that Feynman's whole solution gives for the ellipsoid that best fits its band."]}, "run_times": {"this_property": ["Our DFT code, r²SCAN+rVV10 finite-difference Γ-point phonons with their ground state (8 atoms, 98 k-points): 2.4 min on 16 vCPUs (Intel Xeon).", "Our DFT code, r²SCAN DFPT permittivity and Born charges with their ground state (8 atoms, 98 k-points, 128-point k-mesh for the field's response in a reduced basis, 288-point k-mesh for the sum of the electric susceptibility): 87 s on 4 vCPUs (AMD EPYC 9R45).", "Our DFT code, r²SCAN+rVV10 single point with band energies, 2 runs (8 atoms, 72 k-points): 22 s (bands at 42 k-points) and 23 s (bands at 49 k-points) on 4 vCPUs (Intel Xeon).", "Our DFT code, r²SCAN+rVV10 single point with band energies (8 atoms, 72 k-points, bands at 169 k-points): 8 s on 16 vCPUs (Intel Xeon).", "Together these used 49 vCPU-minutes."]}}